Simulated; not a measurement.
{"material": "amorphous Al₃₂Y₃₀Hf₂₉Sc₉ oxide", "family": "amorphous high-κ oxides", "design": {"base": "Al", "second": "Y", "second_percent": 30, "third": "Sc", "third_percent": 9, "fourth": "Hf", "fourth_percent": 29, "nitrogen": 0}, "nominal_atomic_percent": {"Al": 12.1, "Hf": 10.96, "O": 62.19, "Sc": 3.4, "Y": 11.34}, "method": "One cell of this glass, which learned potentials quenched from the melt and DFT then relaxed. One cell's values scatter about the glass's. Springs kept the hot anions from pairing. So fast a quench leaves more disorder than a real glass has, and the composition may really crystallise or unmix. VASP then calculated the cells in r²SCAN+rVV10 at one k-point, without spin. A cell counts as relaxed if no force is over 0.15 eV/Å. A learned potential proposes how the ions follow a strain or a field, and directions in which it slides are pinned. That can leave one cell's modulus a fifth too high. The moduli are Voigt's averages, an upper bound. Neighbours are counted within 1.32 times the cation's usual distance to its three nearest anions, and their means are over the cations. The mean bond length averages each kind of bond's median. The formation energy is from the elements' crystals and molecules, whose runs had their own cutoff and k-meshes, with no correction. The electrons' responses are plain r²SCAN's. The spectrum is of independent electrons on a finer mesh, with the empty bands raised by HSE06's shift. Tauc's line is fitted where α is 30,000 to 200,000 per cm, and no gap is given where it ends well below the cells' lowest transitions. The index is at 633 nm, from ε∞ in a finite field, with that spectrum's dispersion.", "check_against_measurements": {"summary": "Against measurements on dense films and bulk glasses of oxides and oxynitrides, this method's mean error, and its root-mean-square error in a change, were: density 1% low and 5% (45 cases); Young's modulus 18% low and 21% (29 cases); index 1% high and 3% (34 cases); dielectric constant κ 3% low and 37% (76 cases); Tauc gap 13% low and 23% (31 cases, and 1 with no value). Over amorphous materials of all sorts, they were 1% high and 2% for 50 bond lengths, and 1% high and 13% for 53 coordination numbers. No formation energy or thermal conductivity was compared.", "properties": {"density": {"bar": "met", "least_change_taken_as_resolved": "12%"}, "Young's modulus": {"bar": "missed, with an error in a change of 21% (23% among films), against a bar of 11% and 64% for predicting no change", "least_change_taken_as_resolved": "26%"}, "refractive index": {"bar": "missed, with an error in a change of 4.1% among films, against a bar of 3.5% and 19% for predicting no change", "least_change_taken_as_resolved": "7%"}, "dielectric constant κ": {"bar": "missed, with an error in a change of 37% (45% among films), against a bar of 15% and 90% for predicting no change", "least_change_taken_as_resolved": "57%"}, "Tauc gap": {"bar": "missed, with an error in a change of 23%, against a bar of 9% and 39% for predicting no change", "least_change_taken_as_resolved": "26%"}, "mean bond length": {"bar": "missed, with an error in a change of 2.7% among films, against a bar of 2% and 22% for predicting no change", "least_change_taken_as_resolved": "4%"}, "mean coordination number": {"bar": "missed, with an error in a change of 13% (15% among films), against a bar of 10% and 69% for predicting no change", "least_change_taken_as_resolved": "17%"}}}, "atoms_in_the_cell": {"Al": 12, "Hf": 11, "O": 64, "Sc": 4, "Y": 12}, "density_g_per_cm3": 5.827, "youngs_modulus_gpa": 131.91, "mean_coordination": 5.821, "mean_bond_length_angstrom": 2.112, "formation_energy_ev_per_atom": -3.633, "bulk_modulus_gpa": 114.005, "shear_modulus_gpa": 50.457, "failures": [], "structure_from_the_learned_potential": {"cubic_cell_side_angstrom": 10.966, "positions_angstrom": {"Al": [[3.096, 10.348, 4.752], [10.254, 0.867, 0.662], [1.806, 0.177, 2.106], [0.829, 7.149, 8.921], [0.426, 9.443, 0.183], [3.759, 8.943, 0.503], [7.706, 6.624, 4.373], [8.065, 2.606, 0.59], [6.437, 3.657, 2.518], [1.224, 4.311, 6.822], [9.134, 5.716, 8.702], [1.857, 5.427, 4.046]], "Hf": [[0.39, 2.116, 4.897], [2.911, 7.237, 6.264], [8.433, 0.986, 3.578], [3.181, 1.691, 7.131], [5.562, 10.623, 9.042], [8.635, 3.952, 5.885], [1.639, 6.33, 1.139], [10.546, 7.221, 5.765], [1.942, 3.099, 1.982], [6.783, 8.532, 2.162], [5.958, 1.341, 5.566]], "O": [[0.948, 3.887, 3.78], [3.405, 7.303, 1.16], [2.271, 10.056, 0.41], [7.316, 3.334, 10.089], [1.995, 0.317, 5.815], [10.624, 6.28, 7.877], [10.608, 3.495, 6.285], [7.898, 7.961, 5.521], [0.159, 10.473, 1.786], [6.769, 7.804, 0.36], [8.954, 1.432, 1.718], [0.518, 7.974, 1.165], [10.01, 0.465, 4.742], [4.957, 0.381, 7.224], [8.194, 6.719, 2.571], [2.296, 9.891, 3.262], [2.811, 3.53, 0.099], [2.969, 5.219, 7.188], [0.188, 8.65, 9.529], [9.532, 2.195, 10.459], [1.13, 5.78, 5.709], [6.329, 2.326, 1.296], [10.04, 8.659, 7.071], [7.58, 2.3, 6.429], [3.209, 1.352, 1.749], [4.542, 9.011, 9.865], [9.986, 8.639, 4.318], [6.713, 2.085, 3.75], [5.968, 7.399, 3.664], [0.794, 6.562, 3.16], [9.599, 5.304, 10.358], [5.238, 4.324, 3.631], [4.864, 0.829, 10.548], [2.769, 4.997, 2.41], [0.49, 4.507, 1.316], [5.781, 4.944, 1.27], [1.235, 1.535, 3.179], [9.385, 2.9, 4.122], [2.007, 2.884, 6.008], [0.85, 1.802, 0.587], [4.698, 2.761, 6.138], [3.449, 6.107, 4.557], [4.976, 6.998, 6.846], [9.644, 0.081, 7.608], [7.402, 0.265, 9.39], [10.0, 10.466, 10.582], [6.602, 9.131, 8.012], [7.902, 6.88, 9.089], [1.219, 3.727, 8.496], [9.407, 5.752, 4.846], [7.374, 10.393, 2.597], [8.66, 4.275, 7.847], [7.085, 5.179, 5.304], [1.279, 8.336, 5.419], [4.994, 9.448, 1.684], [3.785, 2.69, 8.786], [4.586, 0.318, 4.352], [7.311, 10.751, 5.274], [2.062, 7.926, 7.941], [1.563, 6.021, 10.077], [2.189, 0.453, 8.461], [4.861, 5.308, 9.521], [8.171, 4.005, 1.816], [3.764, 8.998, 5.64]], "Sc": [[4.596, 5.954, 2.643], [9.079, 9.864, 5.738], [0.595, 8.693, 3.188], [3.002, 4.663, 9.107]], "Y": [[7.701, 5.83, 0.422], [0.979, 9.92, 7.413], [9.938, 4.832, 2.917], [8.873, 9.428, 8.969], [5.729, 7.257, 9.004], [4.95, 4.877, 5.776], [2.744, 1.286, 10.367], [0.122, 3.755, 10.287], [5.943, 8.82, 5.894], [5.274, 0.592, 2.151], [8.48, 1.926, 8.486], [5.25, 3.351, 10.532]]}}, "structure_relaxed_by_dft": {"cubic_cell_side_angstrom": 10.911, "positions_angstrom": {"Al": [[3.056, 10.334, 4.728], [10.19, 0.872, 0.66], [1.799, 0.157, 2.07], [0.8, 7.082, 8.877], [0.392, 9.384, 0.183], [3.745, 8.892, 0.498], [7.625, 6.582, 4.365], [8.046, 2.661, 0.618], [6.389, 3.645, 2.535], [1.208, 4.294, 6.807], [9.1, 5.656, 8.641], [1.836, 5.386, 4.029]], "Hf": [[0.442, 2.067, 4.89], [2.865, 7.223, 6.24], [8.41, 0.99, 3.586], [3.146, 1.758, 7.118], [5.524, 10.578, 8.971], [8.596, 3.9, 5.857], [1.605, 6.284, 1.137], [10.466, 7.162, 5.741], [1.928, 3.076, 1.976], [6.82, 8.479, 2.127], [5.912, 1.338, 5.533]], "O": [[0.936, 3.85, 3.757], [3.371, 7.26, 1.142], [2.252, 9.998, 0.405], [7.332, 3.628, 10.19], [1.927, 0.396, 5.745], [10.618, 6.146, 7.81], [10.568, 3.421, 6.285], [7.838, 7.898, 5.527], [0.133, 10.42, 1.769], [6.906, 7.854, 0.28], [8.929, 1.472, 1.731], [0.488, 7.922, 1.169], [9.976, 0.426, 4.737], [4.896, 0.401, 7.176], [8.132, 6.709, 2.581], [2.286, 9.832, 3.241], [2.808, 3.53, 0.1], [2.915, 5.229, 7.187], [0.111, 8.537, 9.519], [9.457, 2.208, 10.401], [1.106, 5.739, 5.668], [6.317, 2.324, 1.278], [9.957, 8.561, 7.074], [7.557, 2.238, 6.398], [3.197, 1.338, 1.738], [4.529, 8.953, 9.806], [9.892, 8.566, 4.294], [6.668, 2.077, 3.726], [5.926, 7.371, 3.665], [0.767, 6.515, 3.149], [9.612, 5.36, 10.305], [5.168, 4.298, 3.624], [4.856, 0.798, 10.518], [2.74, 4.975, 2.404], [0.473, 4.468, 1.293], [5.73, 4.961, 1.302], [1.201, 1.505, 3.133], [9.34, 2.87, 4.127], [2.054, 2.951, 5.917], [0.839, 1.799, 0.561], [4.682, 2.764, 6.119], [3.405, 6.106, 4.537], [4.925, 6.981, 6.792], [9.667, 0.039, 7.557], [7.369, 0.293, 9.305], [9.933, 10.431, 10.501], [6.574, 9.11, 7.933], [7.89, 6.856, 8.941], [1.309, 3.536, 8.434], [9.332, 5.7, 4.848], [7.39, 10.335, 2.562], [8.66, 4.182, 7.835], [7.03, 5.124, 5.294], [1.235, 8.301, 5.368], [5.002, 9.358, 1.667], [3.857, 2.684, 8.76], [4.561, 0.302, 4.315], [7.27, 10.691, 5.233], [2.005, 7.903, 7.912], [1.553, 5.948, 10.012], [2.19, 0.449, 8.407], [4.852, 5.309, 9.473], [8.117, 4.016, 1.883], [3.684, 9.016, 5.687]], "Sc": [[4.552, 5.96, 2.64], [9.014, 9.784, 5.725], [0.569, 8.653, 3.19], [3.011, 4.641, 9.089]], "Y": [[7.66, 5.766, 0.376], [0.949, 9.892, 7.37], [9.893, 4.81, 2.918], [8.786, 9.276, 8.967], [5.716, 7.233, 8.909], [4.895, 4.868, 5.753], [2.741, 1.298, 10.308], [0.13, 3.746, 10.199], [5.88, 8.802, 5.807], [5.268, 0.572, 2.114], [8.582, 1.807, 8.372], [5.26, 3.36, 10.49]]}}, "run_times": ["melt and quench on the learned potential PET-MAD-S 1.6 (with VASP's single points, to correct its pressure), 6 runs (98 to 103 atoms): 7,911 to 9,289 s each on 4 vCPUs (AMD EPYC).", "r²SCAN+rVV10 relaxation in VASP, 6 runs (98 to 103 atoms): 396 to 869 s each on 16 vCPUs (AMD EPYC, Intel Xeon).", "r²SCAN response to a field in VASP, 4 runs (98 to 103 atoms): 1,201 to 2,262 s each on 16 vCPUs (AMD EPYC, Intel Xeon).", "r²SCAN+rVV10 force constants in VASP, 4 runs (98 to 103 atoms): 828 to 1,056 s each on 16 vCPUs (AMD EPYC).", "r²SCAN+rVV10 elastic constants in VASP, 6 runs (98 to 103 atoms): 950 to 3,260 s each on 16 vCPUs (AMD EPYC, Intel Xeon).", "HSE06 levels in VASP, 4 runs (98 to 103 atoms): 268 to 323 s each on 16 vCPUs (AMD EPYC).", "r²SCAN optical spectrum in VASP, 4 runs (98 to 103 atoms): 774 to 1,073 s each on 16 vCPUs (AMD EPYC)."]}